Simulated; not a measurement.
{"formula": "TiSn2O4", "space_group": "P4_2/mbc", "property": "point defect", "of": {"defect": "Sn vacancy"}, "method": {"name": "HSE06 supercell at one k-point, with the atoms held where r²SCAN left them after a search in PBEsol, and corrected for its size", "program": "VASP 6.6.1, with our DFT code for the band gap and the permittivities, and pydefect 0.10.1 for the correction", "known_error": "This sort of defect wasn't checked systematically, but donors' levels deeper than 0.1 eV were 0.3 eV from measured ones on average, and anion vacancies' 0.5 eV; it binds localised holes less deeply than our study in r²SCAN, by up to 2 eV in the widest gaps."}, "notes": ["Charges from +2 to −2 were calculated, in a supercell of 56 atoms whose images lie 10.4 Å apart. There, at one mean-value k-point, away from Γ, VASP relaxed 22 defect structures with PBEsol, and then, with r²SCAN, the best at each charge that the defect held. A relaxation stops, often at its first step in the second functional, once it is predicted to gain under 4 meV more in the first or 8 meV in the second, and that gain is counted. One that runs out of steps may have up to 50 meV left. The size correction (after Kumagai and Oba) uses a static permittivity of 22 to over 200 by axis.", "The remaining notes are on the crystal's structure and ground state.", "The gap in r²SCAN is typically 20 to 30% too narrow, by our tests."], "caution": "Some of these results are doubtful; see the notes after them.", "structure": {"cell": {"a": 8.535, "c": 5.922}, "sites": [["Ti", "4d", 0, 0.5, 0.25], ["Sn", "8h", 0.148, 0.1633, 0], ["O", "8g", 0.3366, 0.8366, 0.25], ["O", "8h", 0.0979, 0.6191, 0]], "relaxed_in": "r²SCAN", "starting_structure": "a calculated one from the Materials Project"}, "values": {"host_band_gap_eV": 1.96, "stable_charges": [0, -1, -2], "further_charges_may_be_stable": true, "transition_levels": [{"charges": "0/-1", "above_valence_band_eV": null, "below_conduction_band_eV": null}, {"charges": "-1/-2", "above_valence_band_eV": null, "below_conduction_band_eV": null}]}, "ground_state": {"method": "r²SCAN", "program": "our DFT code", "energy_above_hull_meV_per_atom": 23, "magnetic_order": "none"}, "notes_on_the_results": {"notes": ["VASP then ran HSE06 on two of the defect's structures and on the perfect cell, with the atoms held. Those are the states that were stable in r²SCAN or might become so, and the hybrid hasn't tested any other charge. The valence-band top is the perfect cell's highest level, moved by r²SCAN's step from its k-point to the true top, and the gap of 2.0 eV is HSE06's by our DFT code. These values leave out spin–orbit coupling, which hardly changes the ground state's gap.", "A carrier is widely spread in the hybrid. In so small a cell its exchange with itself and the size correction then make its level too deep, so that isn't settled. In our tests such acceptors came out 0.15 to 0.35 eV deeper than measured.", "As the Fermi level rises through the gap, the defect's charge goes from 0 to −1, then −2. (0/−1) isn't settled: at a charge of 0, a further hole may well be held like the one before it, but this method can't show by how much. (−1/−2) isn't settled, and came out 0.11 eV above the valence-band top and 1.85 eV below the conduction-band bottom. It isn't known whether the defect can turn positive.", "Counting from the valence-band top, the study from r²SCAN's energies, in the same gap, has (0/−1) not settled; (−1/−2) at 0.15 eV. That study's energy at a charge of −1 isn't plain r²SCAN's, whose self-interaction tends to spread a carrier. The trapped hole's energy is taken from its orbital, as calculated in the same structure without that carrier.", "At a charge of −2, its 3 nearest O (at first 2.10 to 2.20 Å away) move about 0.05 Å outwards. At a charge of −1, with one unpaired electron and 46% of the atoms' spin on two Sn, its 3 nearest O (at first 2.10 to 2.20 Å away) move about 0.05 Å outwards.", "At a charge of −1 a carrier has a wide orbital, which in so small a cell gains up to 0.15 eV too much by exchange with itself, so it may be bound that much less.", "At a charge of +2 at least one starting structure didn't settle, or rearranged the whole cell, and is left out. At a charge of 0 or above, the vacancy's holes can bond the anions around it in many ways. So further starting structures brought those anions together, or moved one towards the empty site. The most promising new structures, if any, were also relaxed in r²SCAN, and count where it finds them clearly lower. A still lower one isn't ruled out."]}, "run_times": {"this_property": ["Our DFT code, r²SCAN single point (28 atoms, 24 k-points): 16 s on 4 vCPUs (Intel Xeon 6975P-C).", "Our DFT code, HSE06 single point with band energies (28 atoms, 54 k-points, bands at 1 k-point): 4.2 min on 16 vCPUs (AMD EPYC).", "Our DFT code, r²SCAN single point with band energies (28 atoms, 54 k-points, bands at 4 k-points): 20 s on 4 vCPUs (AMD EPYC).", "Our DFT code, r²SCAN DFPT Γ-point phonons, permittivity and Born charges with their ground state (28 atoms, 54 k-points, further k-points of its own for the field's response): 3.7 min on 16 vCPUs (AMD EPYC).", "Our DFT code, r²SCAN DFPT Γ-point phonons with their ground state (28 atoms, 192 k-points): 12 min on 16 vCPUs (Intel Xeon).", "pydefect, finite-size charge corrections, 24 runs: 2 to 4 s each on 4 vCPUs, summing to 64 s.", "Its runs, timed or not, include those on the perfect crystal, and the semilocal search for the defect's structures."]}}